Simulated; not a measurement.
{"formula": "LaTa4O12", "space_group": "Im-3m", "property": "magnetic ground state among collinear orders", "method": {"name": "r²SCAN", "program": "dft", "known_error": "On oxides and halides that come out as metals without a U in our tests, it told rightly whether a magnet has a net moment or is an antiferromagnet in 25 of 44, and gave moments to 32 of 38 that have no magnetic order. Its competing phases and elements may have used one too. Put on one zero, their energies agreed within 0.13 meV per atom in nine of ten, but about one magnetic run in fifty ended in another state."}, "notes": ["The moments are spins alone, and a site's is that within a sphere whose radius is about 0.4 of its atom's shortest bond.", "The values with spin–orbit coupling rest on a further run, with no atom moved and the spins started along c. All the others leave it out.", "Without a U, r²SCAN can turn an insulating oxide or halide with moments into a metal.", "r²SCAN can give a metal moments that are too large, or that the real one lacks, and can choose the wrong order."], "caution": "Some of these results are doubtful; see the notes after them.", "values": {"magnetic_order": "ferromagnetic", "kind_of_order_is_decided_in_this_method": false, "net_moment_μB_per_formula_unit": 0.99, "magnetisation_T": 0.047, "site_moments_μB": {"O": 0.09}, "spin_polarisation_at_fermi_level_percent": -74, "with_spin_orbit": {"net_spin_moment_μB_per_formula_unit": 0.99}, "without_it_on_the_same_k_points": {"net_spin_moment_μB_per_formula_unit": 0.99}, "list_of_orders": [{"order": "parallel spins", "energy_meV_per_magnetic_atom": 0}, {"order": "no moments", "energy_meV_per_magnetic_atom": 2.5}]}, "structure": {"cell": {"a": 7.881}, "sites": [["La", "2a", 0, 0, 0], ["Ta", "8c", 0.25, 0.25, 0.25], ["O", "24h", 0, 0.2403, 0.2403]], "relaxed_in": "r²SCAN", "starting_structure": "a calculated one from the Alexandria database"}, "ground_state": {"method": "r²SCAN", "program": "dft", "energy_above_hull_meV_per_atom": 104}, "notes_on_the_results": {"notes": ["By their coarse meshes of k-points, the list's energies can be several meV off.", "The polarisation is averaged over about 0.1 eV, and is negative since it favours the minority spin.", "The magnetic order is undecided, since the lowest states are too close to rank with confidence. One of them has no moments, and the values are for another.", "This is the lowest state found from five collinear starts. The list's distances and energies, per O, are from rougher runs with fewer k-points, on the structure relaxed from parallel spins. With the full k-points, and relaxed only where that promised a gain, the best other state lies 2.5 meV per O higher.", "The majority spin has a gap of 2.72 eV, with the Fermi level within 0.05 eV of its lower edge."]}}